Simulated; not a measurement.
{"formula": "V5Mn4Ga", "space_group": "P4/mmm", "property": "plasma frequency and Fermi velocity", "method": {"name": "r²SCAN", "program": "The DFT code and BoltzTraP2 26.3.1", "known_error": "In our tests on 28 metals, its plasma frequencies missed the measured ones by 13% in the median and were mostly too high, most of all in the magnets Fe and FeSn, at 1.7 and 2.6 times the measured."}, "notes": ["BoltzTraP2 interpolated the bands from 1380 irreducible k-points. The sums over the Fermi surface are at 300 K, without spin–orbit coupling. The plasma frequency is Drude's, unscreened. All electrons are taken to have one mean free path λ, which isn't calculated. Correlations that make electrons heavier are left out.", "These are the figures of the magnetic order that is given, and can change much with that order.", "The remaining notes are on the crystal's structure and ground state.", "r²SCAN can give a metal moments that are too large, or that the real one lacks, and can choose the wrong order.", "r²SCAN's large moments on V made several metals' volumes over 5% too large in our tests."], "caution": "The crystal's structure or ground state is in some doubt; see the notes after the results.", "values": {"plasma_frequency_eV": 3.0, "rms_fermi_velocity_1e5_m_per_s": 2.57, "resistivity_times_mean_free_path_1e-16_ohm_m2": 17.1, "lowest_plasma_frequency_eV": 0.37, "highest_plasma_frequency_eV": 3.67, "resistivity_times_mean_free_path_along_best_axis_1e-16_ohm_m2": 11.5, "resistivity_times_mean_free_path_along_worst_axis_1e-16_ohm_m2": 654}, "structure": {"cell": {"a": 3.019, "c": 14.972}, "sites": [["V", "1a", 0, 0, 0], ["V", "2g", 0, 0, 0.1973], ["V", "2g", 0, 0, 0.393], ["Mn", "2h", 0.5, 0.5, 0.0994], ["Mn", "2h", 0.5, 0.5, 0.2989], ["Ga", "1d", 0.5, 0.5, 0.5]], "relaxed_in": "r²SCAN", "starting_structure": "a calculated one from the Alexandria database"}, "ground_state": {"method": "r²SCAN", "program": "dft", "energy_above_hull_meV_per_atom": 48, "magnetic_order": "antiferromagnetic", "kind_of_order_is_decided_in_this_method": false}, "notes_on_the_results": {"notes": ["The plasma frequency is 3.67 eV in the ab plane and 0.37 along c, with a root mean square of 3.00. On their own k-mesh, these sums have 0.72 states per eV and atom at the Fermi level.", "The resistivity times λ is 11.5 × 10⁻¹⁶ Ω m² in the ab plane and 654 along c, with a harmonic mean of 17.1.", "The remaining notes are on the crystal's structure and ground state.", "The magnetic order is undecided, since the lowest states are too close to rank with confidence."]}, "run_times": {"this_property": ["r²SCAN single point with band energies, 13 runs (20 atoms, 338 k-points, spin-polarised): from 30 s (bands at 45 k-points) to 2.0 min (bands at 320 k-points) on 16 vCPUs, summing to 18 min.", "BoltzTraP2, band interpolation and Boltzmann transport, 5 runs (20 atoms, 34 bands): from 8 s (45 irreducible k-points) to 36 s (1,380 irreducible k-points) on 4 vCPUs (AMD EPYC), summing to 76 s.", "Together these used 4.9 vCPU-hours."]}}